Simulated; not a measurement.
{"formula": "Ba2Rh3IrGe4", "space_group": "P-4m2", "property": "surface energy and work function", "of": {"face": "(1 0 1)", "terminations": ["half a plane of Ba, with RhIr at 0.99 Å beneath it as cut", "half a plane of Ba, with 2 Rh at 0.99 Å beneath it as cut"]}, "method": {"name": "r²SCAN on a slab", "program": "dft", "known_error": "In our r²SCAN tests, work functions were 0.2 eV too low on average and up to 0.7 (37 faces of 16 crystals), and five elements' mean surface energies within 21% of measurement; compounds' are untested."}, "notes": ["The surface stress is rough: in our test on one face of a metal, it went from 0.8 to 1.9 N/m with the mesh and the thickness.", "The cut leaves half of one plane on each side, and a face that ends in a whole plane can have very different values.", "The slab's two sides differ, so its energy and stress are their means, and any pair of numbers is in the order of the terminations.", "The slab is bare and stoichiometric. A learned potential (PET-OMat) chose its cut and starting positions, from which r²SCAN relaxed it, with its middle held. A reconstruction may have been missed, and no other thickness was tried.", "The values leave out spin–orbit coupling."], "values": {"mean_surface_energy_J_per_m2": 1.3, "work_function_eV": [2.64, 2.58], "mean_tensile_surface_stress_averaged_over_directions_N_per_m": 0.5, "outer_atoms_move_out_from_slab_middle_A": [{"Ba": {"least": -0.17, "greatest": -0.05}}, {"Ba": -0.15}]}, "structure": {"cell": {"a": 4.188, "c": 12.175}, "sites": [["Ba", "2g", 0, 0.5, 0.2508], ["Rh", "1a", 0, 0, 0], ["Rh", "1b", 0.5, 0.5, 0], ["Rh", "1c", 0.5, 0.5, 0.5], ["Ir", "1d", 0, 0, 0.5], ["Ge", "2g", 0, 0.5, 0.603], ["Ge", "2g", 0, 0.5, 0.8985]], "relaxed_in": "r²SCAN", "starting_structure": "a guess, made by putting other elements into another crystal's structure, and relaxing or resizing it with learned potentials", "slab": {"atoms": 60, "thickness_A": 11.9, "surface_cell": {"a": 8.38, "b": 12.88, "gamma": 90.0}}}, "ground_state": {"method": "r²SCAN", "program": "dft", "energy_above_hull_meV_per_atom": 0, "magnetic_order": "none"}, "notes_on_the_results": {"notes": ["The cut breaks 14.8 Ba–Ge (3.46 to 3.47 Å), 11.1 Ba–Rh (3.69 to 3.70 Å), 7.4 Ba–Ba (4.19 Å), 5.6 Rh–Ge (2.43 to 2.44 Å), 3.7 Ba–Ir (3.69 Å), 3.7 Rh–Ir (2.96 Å), 3.7 Rh–Rh (2.96 Å) and 1.9 Ir–Ge (2.44 Å) bonds per nm², for the two new faces together.", "Another cut of this face gives 1.3 J/m², as the mean of its two sides."]}, "run_times": {"this_property": ["The learned potential PET-OMat, first guess at the structure, which DFT may not use (10 atoms): 8 s on 4 vCPUs (Intel Xeon).", "The learned potential PET-OMat, screening and relaxations of candidate slabs, 3 runs (at most 112 atoms): from 30 s (1 face) to 3.5 min (13 faces) on 16 vCPUs, summing to 5.0 min.", "r²SCAN relaxation in a fixed cell, 4 runs (cell with vacuum): from 22 s (20 atoms, 49 k-points, 4 steps) to 6.6 min (60 atoms, 15 k-points, 8 steps) on 16 vCPUs, summing to 9.5 min.", "r²SCAN single point, 8 runs: from 22 s (10 atoms, 1,040 k-points) to 4.1 min (20 atoms, 595 k-points) on 16 vCPUs, summing to 12 min.", "Together these used 7.1 vCPU-hours.", "These runs were for 4 cuts of its faces together."]}}